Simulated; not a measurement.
{"formula": "Ni3Au4", "space_group": "I4/mmm", "property": "magnetic moments under pressure", "method": {"name": "r²SCAN, from cells of slightly less and more volume with the shape and atoms relaxed, at 0 K", "program": "dft", "known_error": "In our tests of r²SCAN on three strongly magnetic metals, the net moment's fall with pressure was within 12% of the measured one in two of them, but three times too small in YFe₂, and in 29 crystals whose d ln m/d ln V was 1 or more, another meta-GGA found no magnetic order in half, and typically differed by a factor of two in the rest."}, "notes": ["The values leave out spin–orbit coupling.", "The remaining notes are on the crystal's structure and ground state.", "r²SCAN can give a metal moments that are too large, or that the real one lacks, and can choose the wrong order."], "caution": "Some of these results are doubtful; see the notes after them.", "structure": {"cell": {"a": 2.875, "c": 24.622}, "sites": [["Ni", "2a", 0, 0, 0], ["Ni", "4e", 0, 0, 0.2755], ["Au", "4e", 0, 0, 0.1549], ["Au", "4e", 0, 0, 0.4318]], "relaxed_in": "r²SCAN", "starting_structure": "a calculated one from the Alexandria database"}, "values": {"log_moment_slope_with_log_volume": 6.62, "hydrostatic_bulk_modulus_GPa": 163}, "ground_state": {"method": "r²SCAN", "program": "dft", "energy_above_hull_meV_per_atom": 87, "magnetic_order": "ferromagnetic", "kind_of_order_is_decided_in_this_method": false}, "notes_on_the_results": {"notes": ["With 2% less and more volume (steps of 0.02 in ln V), and the shape and atoms relaxed, in the same magnetic order, the pressure changes by +3.51 and −3.01 GPa, which is a bulk modulus of 163 GPa. Each 1% of volume changes a by 0.24% and c by 0.52%.", "The integral of the spin density's size, which is 0.28 μB per atom, changes by −10.57% when squeezed and by +15.92% when stretched, so d ln m/d ln V is 6.62. The net moment changes by +0.096 and −0.178 μB per formula unit.", "Its elastic constants didn't settle whether the structure is mechanically stable, and these results are for it with its symmetry kept.", "The remaining notes are on the crystal's structure and ground state.", "The magnetic order is undecided, since the lowest states are too close to rank with confidence."]}, "run_times": {"this_property": ["r²SCAN relaxation in a fixed cell, 5 runs (7 atoms, 900 k-points, spin-polarised): from 13 s to 72 s (both of those: 3 steps) on 16 vCPUs, summing to 2.9 min."]}}